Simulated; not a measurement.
{"reaction": "NiMe2(cod) → NiMe(cod) + Me", "what": "Loss of Me from (1,5-cyclooctadiene)dimethylnickel as a radical, in the gas", "ligands": {"Me": "methyl", "cod": "1,5-cyclooctadiene"}, "about": "Each species is calculated as one uncharged molecule in vacuum, in its lowest form found, whatever its form in a real solid, liquid or vapour. Molecules are chosen to fill series, and some have never been made.", "series": ["Loss of Me from MMe2(cod) as a radical, in the gas"], "method": {"program": "The DFT code, in Gaussian basis sets, with all electrons and scalar relativity (X2C).", "structures": "Shapes, conformers and spins were searched with the learned potential OrbMol-v2. The lowest few of each spin were then relaxed in PBE0-D3(BJ), which also gave the harmonic vibrations. That used x2c-TZVPPall on C and H, and the energies' basis on other atoms.", "energies": "Single points on those structures, each with a search for lower electronic states, in x2c-TZVPPall (quadruple zeta from K on) with added diffuse functions, and with no counterpoise correction. Open shells are unrestricted, and so is a singlet where that lowers it. Each species has the spin that is lowest in ωB97M-V, which is the main method. ωB97M(2) is a double hybrid. Its second-order term can fail badly for a partly filled d shell, above all in the first row.", "CCSD(T)": "On restricted Hartree–Fock orbitals, in x2c-TZVPPall, plus MP2's change on going to x2c-QZVPPall with added diffuse functions. Hf to Hg instead have cc-pwCVTZ-PP and cc-pwCVQZ-PP, with core potentials. The valence is correlated, with any shells just under it, and the rest is frozen. It isn't extrapolated to a complete basis.", "thermal_terms": "An ideal gas at 1 bar, of rigid rotors with PBE0-D3(BJ)'s unscaled harmonic vibrations. The entropy of modes under about 100 cm⁻¹ is damped by Grimme's formula. Only one conformer counts, so entropies and free energies of floppy molecules are rough. All the methods share these terms, and the spin–orbit shift.", "charges_and_bond_orders": "Intrinsic charges and spin populations come from the DFT code's own form of intrinsic atomic orbitals, and bond orders are Wiberg–Mayer indices in similar orbitals.", "spin_orbit_coupling": "Only degenerate radicals' first-order lowering is counted, from their PBE0 orbitals, or for a free atom from the DFT code's built-in PBE atom."}, "check_against_measurements": "On 30 measured transition metals' bond enthalpies (nearly all to F, Cl or methyl, and none of them to Zr or Hf), ωB97M-V is off by a mean of 18 kJ/mol (4.8%), and passes the marks that were set beforehand. Its changes between like molecules are 23% off, and 47 of the 49 clear ones have the right sign. The other methods' mean errors are PBE0-D3(BJ) 3.7%, r²SCAN-D4 6.2%, ωB97M(2) 5.3%, CCSD(T) 3.8% on 25. CCSD(T)'s leaves out 1 case with a free Cu atom or opposed spins, withheld by a rule made after this check showed that such values can be far off.", "check_of_the_search": "Of 139 random reactions that were searched again, with 2.5 times the effort and other random starts, 0 of 263 species and 2 of 32 saddles came out over 4 kJ/mol lower. The largest fall in a barrier was 41 kJ/mol (13%). The reaction enthalpies moved by a mean of 0.1 kJ/mol (0.04%). That leaves out 1 whose repeat hadn't ended.", "doubts": ["Some of these results are doubtful; see the notes after them."], "products_less_reactants": {"enthalpy_at_298_K_kJ_per_mol": {"ωB97M-V": 174.2, "PBE0-D3(BJ)": 166.9, "r²SCAN-D4": 199.7, "ωB97M(2)": 264.3, "CCSD(T)": 213.5}, "agreement": "The 5 values agree on its sign. They span 97 kJ/mol, or 56% of ωB97M-V's.", "its_parts_kJ_per_mol": {"ωB97M-V electronic energy": 191.3, "spin–orbit shift": 0.0, "PBE0-D3(BJ) zero-point energy": -24.2, "heating to 298 K": 7.1}, "PBE0-D3(BJ)_entropy_at_298_K_J_per_mol_K": 187, "ωB97M-V_Gibbs_energy_at_1_bar_kJ_per_mol": {"298 K": 118, "500 K": 81, "700 K": 45}, "D3(BJ)_dispersion's_part_of_PBE0's_value_kJ_per_mol": 10.9}, "the_broken_bond_in_PBE0-D3(BJ)": {"ligand": "Me", "distances_Å": {"Ni–C": 1.921}, "bond_order": 0.67, "relaxed_force_constant_N_per_m": 202, "ligand's_intrinsic_charge_e": -0.36, "ligand's_Bader_charge_e": -0.3, "electronic_energy_to_part_the_unrelaxed_fragments_kJ_per_mol": 243, "their_relaxation_afterwards_kJ_per_mol": {"the rest": -23, "the ligand": -35}}, "repeat_with_ωB97M-V's_structures": {"reaction": {"enthalpy_at_298_K_kJ_per_mol": {"ωB97M-V": 173.7, "PBE0-D3(BJ)": 165.9, "r²SCAN-D4": 198.0, "ωB97M(2)": 260.0}, "change_from_the_first_kJ_per_mol": {"ωB97M-V electronic energy": 0.3, "zero-point energy": -1.4}}}, "ceilings_on_the_rate": {"method": "A rough ceiling, as no path was searched: the equilibrium constant, times the rate at which the two products would rejoin if every collision of hard spheres 5 Å across did so, and at most kT/h. A barrier to rejoining, a change of spin or the need to line up makes the real rate lower, perhaps by powers of ten. It's the forward rate alone, in the high-pressure limit, so a small molecule at a reactor's pressure can be far slower, and a surface far faster. The rates aren't checked against measurements, and an error of 10 kJ/mol changes one 8-fold at 300 °C. The methods share their entropies, whose error can be tenfold too, and isn't in the spread.", "200 °C": {"log10_of_the_rate_per_s": {"ωB97M-V": 0.5, "PBE0-D3(BJ)": 1.3, "r²SCAN-D4": -2.3, "ωB97M(2)": -9.5, "CCSD(T)": -3.9}, "spread_across_methods_in_powers_of_ten": 10.8, "in_ωB97M-V": {"set_by": "the products' parting", "ΔH_kJ_per_mol": 175, "log10_of_the_prefactor_of_exp(−ΔH/RT)_per_s": 19.8}}, "300 °C": {"log10_of_the_rate_per_s": {"ωB97M-V": 3.8, "PBE0-D3(BJ)": 4.4, "r²SCAN-D4": 1.4, "ωB97M(2)": -4.5, "CCSD(T)": 0.2}, "spread_across_methods_in_powers_of_ten": 8.9, "in_ωB97M-V": {"set_by": "the products' parting", "ΔH_kJ_per_mol": 175, "log10_of_the_prefactor_of_exp(−ΔH/RT)_per_s": 19.7}}, "400 °C": {"log10_of_the_rate_per_s": {"ωB97M-V": 6.0, "PBE0-D3(BJ)": 6.6, "r²SCAN-D4": 4.1, "ωB97M(2)": -1.0, "CCSD(T)": 3.0}, "spread_across_methods_in_powers_of_ten": 7.6, "in_ωB97M-V": {"set_by": "the products' parting", "ΔH_kJ_per_mol": 174, "log10_of_the_prefactor_of_exp(−ΔH/RT)_per_s": 19.5}}}, "species": [{"species": "NiMe2(cod)", "name": "(1,5-cyclooctadiene)dimethylnickel", "formula": "C10H18Ni", "spin": "singlet", "spins_tried": ["singlet", "triplet"], "starts_relaxed": {"by the learned potential": 82, "by DFT, until clearly higher": 6}, "in_PBE0-D3(BJ)": {"bonds_to_the_centre": [{"ligand": "Me", "count": 2, "distances_Å": {"Ni–C": 1.921}, "bond_order": 0.67, "relaxed_force_constant_N_per_m": 202, "ligand's_intrinsic_charge_e": -0.36}, {"ligand": "cod", "count": 1, "binds": "by 4 of its 4 possible donor atoms", "distances_Å": {"Ni–C": [2.121, 2.123, 2.155, 2.157]}, "sum_of_those_bonds'_orders": 1.0, "ligand's_intrinsic_charge_e": -0.06}], "angles_degrees": {"C–Ni–C": [85], "C–Ni–cod": [138]}, "centre's_charge_e": {"intrinsic": 0.77, "Bader": 0.57}, "dipole_moment_D": 4.0, "highest_filled_level_eV": -5.97, "orbital_gap_eV": 5.0, "zero_point_energy_kJ_per_mol": 671.8, "entropy_at_298_K_J_per_mol_K": 446, "strongest_harmonic_infrared_bands_[cm⁻¹,km/mol]": [[3007, 125], [3027, 64], [3076, 73], [3085, 63], [3126, 84]], "atoms_Å": "Ni 0.000 0.000 0.000; C 0.354 -0.189 -1.878; H 1.119 0.522 -2.211; H 0.668 -1.195 -2.160; H -0.573 0.030 -2.418; C -0.801 -1.738 -0.162; H -1.371 -1.868 -1.083; H -1.456 -1.952 0.689; H 0.007 -2.477 -0.166; C 1.570 0.302 2.449; C 1.904 1.609 1.720; C 1.404 1.606 0.303; C 0.211 2.107 -0.126; C -0.872 2.694 0.730; C -1.075 1.951 2.055; C -0.922 0.464 1.894; C 0.221 -0.250 2.097; H 2.314 -0.452 2.183; H 1.655 0.440 3.534; H 1.502 2.467 2.259; H 2.988 1.740 1.711; H 2.130 1.340 -0.457; H 0.082 2.243 -1.193; H -0.675 3.757 0.917; H -1.801 2.658 0.157; H -0.386 2.319 2.815; H -2.078 2.163 2.429; H -1.842 -0.098 1.775; H 0.130 -1.328 2.166"}}, {"species": "NiMe(cod)", "name": "(1,5-cyclooctadiene)(methyl)nickel", "formula": "C9H15Ni", "spin": "doublet", "⟨S²⟩_in_ωB97M-V": 0.77, "starts_relaxed": {"by the learned potential": 40, "by DFT, until clearly higher": 1}, "in_PBE0-D3(BJ)": {"bonds_to_the_centre": [{"ligand": "Me", "count": 1, "distances_Å": {"Ni–C": 1.957}, "bond_order": 0.65, "relaxed_force_constant_N_per_m": 188, "ligand's_intrinsic_charge_e": -0.58}, {"ligand": "cod", "count": 1, "binds": "by 4 of its 4 possible donor atoms", "distances_Å": {"Ni–C": [2.057, 2.092, 2.258, 2.327]}, "sum_of_those_bonds'_orders": 1.0, "ligand's_intrinsic_charge_e": -0.14}], "angles_degrees": {"C–Ni–cod": [149]}, "centre's_charge_e": {"intrinsic": 0.73, "Bader": 0.56}, "centre's_intrinsic_spin_population": 1.01, "dipole_moment_D": 4.24, "highest_filled_level_eV": -5.31, "orbital_gap_eV": 4.29, "zero_point_energy_kJ_per_mol": 569.5, "entropy_at_298_K_J_per_mol_K": 439, "strongest_harmonic_infrared_bands_[cm⁻¹,km/mol]": [[2992, 53], [3022, 35], [3057, 32], [3070, 78], [3077, 34]], "atoms_Å": "Ni 0.000 0.000 0.000; C -1.160 -1.112 1.118; H -2.218 -0.831 1.061; H -0.879 -1.043 2.178; H -1.101 -2.175 0.853; C 2.297 -0.746 -1.936; C 1.183 0.044 -2.641; C 0.425 0.988 -1.753; C 0.929 1.733 -0.713; C 2.373 1.793 -0.285; C 2.740 0.750 0.784; C 2.096 -0.592 0.593; C 1.887 -1.233 -0.578; H 2.555 -1.607 -2.557; H 3.203 -0.146 -1.861; H 0.462 -0.662 -3.061; H 1.605 0.584 -3.498; H -0.569 1.250 -2.110; H 0.283 2.509 -0.310; H 3.021 1.691 -1.155; H 2.578 2.786 0.122; H 2.428 1.125 1.762; H 3.830 0.645 0.838; H 1.836 -1.125 1.502; H 1.440 -2.221 -0.529"}}, {"species": "Me", "name": "methyl radical", "formula": "CH3", "smiles": "[CH3]", "spin": "doublet", "⟨S²⟩_in_ωB97M-V": 0.753}], "notes_on_the_results": {"doubts": ["ωB97M-V's reaction energy is 39 kJ/mol below CCSD(T)'s 231 (both electronic), so the main value is unsure.", "The reaction energy by ωB97M(2) lies 65 kJ/mol outside the range of ωB97M-V, PBE0-D3(BJ) and r²SCAN-D4. Either side may be wrong, as where one determinant describes a species badly.", "CCSD(T) is unsure for NiMe2(cod), whose T1 diagnostic is 0.044."]}, "run_times": ["search over shapes, conformers and spins, with the learned potential OrbMol-v2, 3 runs (4 to 29 atoms): 14 to 569 s each on 4 vCPUs (AMD EPYC).", "PBE0-D3(BJ) relaxations and vibrations, in the DFT code (29 atoms): 1,141 s on 16 vCPUs (AMD EPYC).", "single points in four functionals, with PBE0's charges and bond orders, in the DFT code, 2 runs (29 atoms): 564 to 820 s each on 16 vCPUs (AMD EPYC, Intel Xeon).", "PBE0-D3(BJ) relaxations and vibrations, in the DFT code (25 atoms): 639 s on 8 vCPUs (AMD EPYC).", "single points in four functionals, with PBE0's charges and bond orders, in the DFT code, 2 runs (25 atoms): 660 to 727 s each on 8 vCPUs (AMD EPYC).", "PBE0-D3(BJ) relaxations and vibrations, in the DFT code (4 atoms): 14 s on 4 vCPUs (Intel Xeon).", "single points in four functionals, with PBE0's charges and bond orders, in the DFT code, 2 runs (4 atoms): 15 to 19 s each on 4 vCPUs (AMD EPYC, Intel Xeon).", "CCSD(T) in a triple-zeta basis, and MP2 in a quadruple-zeta one, in the DFT code, 2 runs (25 to 29 atoms): 75 to 158 s each on one H200.", "CCSD(T) in a triple-zeta basis, and MP2 in a quadruple-zeta one, in the DFT code (4 atoms): 4 s on 4 vCPUs (AMD EPYC).", "PBE0-D3(BJ) single points of the two unrelaxed fragments, in the DFT code (25 atoms): 30 s on 8 vCPUs (AMD EPYC).", "ωB97M-V relaxation and vibrations, in the DFT code, 2 runs (25 to 29 atoms): 582 to 884 s each on 16 vCPUs (AMD EPYC, Intel Xeon).", "ωB97M-V relaxation and vibrations, in the DFT code (4 atoms): 17 s on 4 vCPUs (Intel Xeon)."]}